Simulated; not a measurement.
{"series": "The ions of LaH₃₋ₙ(NMe2)ₙ, in the gas", "what_changes": "the number of H ligands that NMe2 replaces, n", "about": "These values are gathered from the members' own records, and the series may have further members that aren't given here. A pair of members is compared in the methods that have both. The methods disagree on it if two put it in opposite orders, each by more than any stated margin, and it's otherwise too close to tell if one is within that margin. Signs are counted likewise. A percentage is null where the mean size is within the margin. Agreement between methods doesn't show that they're right.", "quantities": [{"quantity": "the vertical ionisation energy, in eV", "methods_and_checks": ["Single points in PySCF, in a triple-zeta basis with diffuse functions (quadruple zeta for CCSD(T)), on ωB97X-D3(BJ) structures, with a shared spin–orbit shift and, unless the value is vertical, zero-point energy. A member may never have been made. The check that follows covers only the members that are marked as within it. On 24 measured vertical ionisation energies of transition metals' compounds (d⁰ and d¹⁰ halides and oxides, metallocenes and two carbonyls), ωB97M-V is off by a mean of 0.22 eV (2.3%), which passes the limit of 5% that was set beforehand, as do its trends."], "members": [{"member": "LaH3", "ωB97M-V": 9.11, "PBE0-D3(BJ)": 8.78, "r²SCAN-D4": 8.6, "B2GP-PLYP-D3(BJ)": 8.99, "CCSD(T)": 9.01}, {"member": "LaH(NMe2)2", "ωB97M-V": 7.61, "PBE0-D3(BJ)": 7.16, "r²SCAN-D4": 6.91, "B2GP-PLYP-D3(BJ)": 7.58, "CCSD(T)": 7.63}, {"member": "La(NMe2)3", "ωB97M-V": 7.2, "PBE0-D3(BJ)": 6.58, "r²SCAN-D4": 6.25, "B2GP-PLYP-D3(BJ)": 7.15}], "agreement": {"margin": 0.05, "all methods": {"on_each_member's_sign": {"agree": 3, "disagree": 0}, "on_each_pair's_order": {"agree": 3, "disagree": 0}}, "PBE0-D3(BJ) against ωB97M-V": {"on_each_member's_sign": {"agree": 3, "disagree": 0}, "on_each_pair's_order": {"agree": 3, "disagree": 0}, "mean_difference": -0.467, "mean_absolute_difference_as_percent_of_the_mean_size": 5.9, "mean_absolute_difference_in_changes_between_members_as_percent_of_their_mean_size": 15.2}, "r²SCAN-D4 against ωB97M-V": {"on_each_member's_sign": {"agree": 3, "disagree": 0}, "on_each_pair's_order": {"agree": 3, "disagree": 0}, "mean_difference": -0.72, "mean_absolute_difference_as_percent_of_the_mean_size": 9.0, "mean_absolute_difference_in_changes_between_members_as_percent_of_their_mean_size": 23.0}, "B2GP-PLYP-D3(BJ) against ωB97M-V": {"on_each_member's_sign": {"agree": 3, "disagree": 0}, "on_each_pair's_order": {"agree": 3, "disagree": 0}, "mean_difference": -0.0667, "mean_absolute_difference_as_percent_of_the_mean_size": 0.8, "mean_absolute_difference_in_changes_between_members_as_percent_of_their_mean_size": 4.7}, "CCSD(T) against ωB97M-V": {"on_each_member's_sign": {"agree": 2, "disagree": 0}, "on_each_pair's_order": {"agree": 1, "disagree": 0}, "mean_difference": -0.04, "mean_absolute_difference_as_percent_of_the_mean_size": 0.7, "mean_absolute_difference_in_changes_between_members_as_percent_of_their_mean_size": 8.0}}}, {"quantity": "the adiabatic ionisation energy, in eV", "methods_and_checks": ["Single points in PySCF, in a triple-zeta basis with diffuse functions (quadruple zeta for CCSD(T)), on ωB97X-D3(BJ) structures, with a shared spin–orbit shift and, unless the value is vertical, zero-point energy. A member may never have been made. Each ion has the lowest form that any start reached. Other isomers weren't searched for, and may lie lower. The check that follows covers only the members that are marked as within it. On 23 measured adiabatic ionisation energies of transition metals' compounds (small oxides, carbonyls, Cp compounds and three monofluorides), ωB97M-V is off by a mean of 0.22 eV (2.9%), which passes the limit of 5% that was set beforehand, as do its trends."], "members": [{"member": "LaH3", "note": "LaH3⁺ has 1 new H–H contact at a bonding distance (0.77 Å). So this value isn't comparable with an intact ion's.", "ωB97M-V": 6.59, "PBE0-D3(BJ)": 6.5, "r²SCAN-D4": 6.47, "B2GP-PLYP-D3(BJ)": 6.43, "CCSD(T)": 6.52}, {"member": "LaH(NMe2)2", "ωB97M-V": 6.89, "PBE0-D3(BJ)": 6.71, "r²SCAN-D4": 6.56, "B2GP-PLYP-D3(BJ)": 6.87, "CCSD(T)": 6.93}, {"member": "La(NMe2)3", "ωB97M-V": 6.52, "PBE0-D3(BJ)": 6.37, "r²SCAN-D4": 6.24, "B2GP-PLYP-D3(BJ)": 6.5}], "agreement": {"margin": 0.05, "all methods": {"on_each_member's_sign": {"agree": 3, "disagree": 0}, "on_each_pair's_order": {"agree": 2, "disagree": 1}}, "PBE0-D3(BJ) against ωB97M-V": {"on_each_member's_sign": {"agree": 3, "disagree": 0}, "on_each_pair's_order": {"agree": 3, "disagree": 0}, "mean_difference": -0.14, "mean_absolute_difference_as_percent_of_the_mean_size": 2.1, "mean_absolute_difference_in_changes_between_members_as_percent_of_their_mean_size": 24.3}, "r²SCAN-D4 against ωB97M-V": {"on_each_member's_sign": {"agree": 3, "disagree": 0}, "on_each_pair's_order": {"agree": 3, "disagree": 0}, "mean_difference": -0.243, "mean_absolute_difference_as_percent_of_the_mean_size": 3.6, "mean_absolute_difference_in_changes_between_members_as_percent_of_their_mean_size": 56.8}, "B2GP-PLYP-D3(BJ) against ωB97M-V": {"on_each_member's_sign": {"agree": 3, "disagree": 0}, "on_each_pair's_order": {"agree": 2, "disagree": 1}, "mean_difference": -0.0667, "mean_absolute_difference_as_percent_of_the_mean_size": 1.0, "mean_absolute_difference_in_changes_between_members_as_percent_of_their_mean_size": 37.8}, "CCSD(T) against ωB97M-V": {"on_each_member's_sign": {"agree": 2, "disagree": 0}, "on_each_pair's_order": {"agree": 1, "disagree": 0}, "mean_difference": -0.015, "mean_absolute_difference_as_percent_of_the_mean_size": 0.8, "mean_absolute_difference_in_changes_between_members_as_percent_of_their_mean_size": 36.7}}}, {"quantity": "the adiabatic electron affinity, in eV", "methods_and_checks": ["Single points in PySCF, in a triple-zeta basis with diffuse functions (quadruple zeta for CCSD(T)), on ωB97X-D3(BJ) structures, with a shared spin–orbit shift and, unless the value is vertical, zero-point energy. A member may never have been made. Each ion has the lowest form that any start reached. Other isomers weren't searched for, and may lie lower. The check that follows covers only the members that are marked as within it. On 36 measured adiabatic electron affinities of transition metals' compounds (mostly oxides and carbonyls, with only two halides), ωB97M-V is off by a mean of 0.20 eV (9.8%), which passes the limit of 12% that was set beforehand, as do its trends."], "members": [{"member": "LaH3", "ωB97M-V": 0.72, "PBE0-D3(BJ)": 0.86, "r²SCAN-D4": 0.91, "B2GP-PLYP-D3(BJ)": 0.81, "CCSD(T)": 0.85}, {"member": "LaH(NMe2)2", "ωB97M-V": 0.29, "PBE0-D3(BJ)": 0.44, "r²SCAN-D4": 0.47, "B2GP-PLYP-D3(BJ)": 0.39, "CCSD(T)": 0.45}, {"member": "La(NMe2)3", "ωB97M-V": 0.26, "PBE0-D3(BJ)": 0.42, "r²SCAN-D4": 0.45, "B2GP-PLYP-D3(BJ)": 0.37}], "agreement": {"margin": 0.05, "all methods": {"on_each_member's_sign": {"agree": 3, "disagree": 0}, "on_each_pair's_order": {"agree": 2, "disagree": 0, "too_close_to_tell": 1}}, "PBE0-D3(BJ) against ωB97M-V": {"on_each_member's_sign": {"agree": 3, "disagree": 0}, "on_each_pair's_order": {"agree": 2, "disagree": 0, "too_close_to_tell": 1}, "mean_difference": 0.15, "mean_absolute_difference_as_percent_of_the_mean_size": 35.4, "mean_absolute_difference_in_changes_between_members_as_percent_of_their_mean_size": 4.3}, "r²SCAN-D4 against ωB97M-V": {"on_each_member's_sign": {"agree": 3, "disagree": 0}, "on_each_pair's_order": {"agree": 2, "disagree": 0, "too_close_to_tell": 1}, "mean_difference": 0.187, "mean_absolute_difference_as_percent_of_the_mean_size": 44.1, "mean_absolute_difference_in_changes_between_members_as_percent_of_their_mean_size": 2.2}, "B2GP-PLYP-D3(BJ) against ωB97M-V": {"on_each_member's_sign": {"agree": 3, "disagree": 0}, "on_each_pair's_order": {"agree": 2, "disagree": 0, "too_close_to_tell": 1}, "mean_difference": 0.1, "mean_absolute_difference_as_percent_of_the_mean_size": 23.6, "mean_absolute_difference_in_changes_between_members_as_percent_of_their_mean_size": 4.3}, "CCSD(T) against ωB97M-V": {"on_each_member's_sign": {"agree": 2, "disagree": 0}, "on_each_pair's_order": {"agree": 1, "disagree": 0}, "mean_difference": 0.145, "mean_absolute_difference_as_percent_of_the_mean_size": 28.7, "mean_absolute_difference_in_changes_between_members_as_percent_of_their_mean_size": 7.0}}}, {"quantity": "the peak of the total cross section for ionisation by electrons, in Å²", "methods_and_checks": ["The binary-encounter-Bethe (BEB) model, on PySCF's Hartree–Fock orbitals with its threshold moved to DFT's ionisation energy, or on G₀W₀'s levels from ωB97X-D3(BJ). Both have core potentials beyond Ne. On 1 measured peak cross section of a transition metal's compound, BEB on Hartree–Fock's levels is off by 0.30 Å² (2.0%), but that is too few to judge."], "members": [{"member": "LaH3", "BEB on Hartree–Fock's levels": 8.28, "BEB on G₀W₀'s levels": 8.7}, {"member": "LaH(NMe2)2", "BEB on Hartree–Fock's levels": 22.0, "BEB on G₀W₀'s levels": 25.0}, {"member": "La(NMe2)3", "BEB on Hartree–Fock's levels": 29.4, "BEB on G₀W₀'s levels": 33.8}], "agreement": {"BEB on G₀W₀'s levels against BEB on Hartree–Fock's levels": {"on_each_member's_sign": {"agree": 3, "disagree": 0}, "on_each_pair's_order": {"agree": 3, "disagree": 0}, "mean_difference": 2.61, "mean_absolute_difference_as_percent_of_the_mean_size": 13.1, "mean_absolute_difference_in_changes_between_members_as_percent_of_their_mean_size": 18.8}}}, {"quantity": "the mean static electronic polarisability, in Å³", "methods_and_checks": ["ωB97M-V without its VV10 term, in PySCF, with all electrons in x2c-TZVPPall and diffuse functions. The polarisability is the electronic part alone, from the dipole in small static fields. The check that follows covers only the members that are marked as within it. On 16 measured polarisabilities (of hydrides, halides, three metallocenes and OsO4), ωB97M-V is off by a mean of 0.31 Å³ (3.6%), which passes the limit of 6% that was set beforehand, as do its trends."], "members": [{"member": "LaH3", "ωB97M-V": 9.23}, {"member": "LaH(NMe2)2", "ωB97M-V": 19.2}, {"member": "La(NMe2)3", "ωB97M-V": 23.8}]}]}